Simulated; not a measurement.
{"formula": "LiMnInCl4", "space_group": "P2_1/m", "property": "band gap", "method": {"name": "HSE06, without phonons or spin–orbit coupling", "program": "dft"}, "notes": ["HSE06's band edges were sought on its k-mesh, at points where the ground state's bands lie at or near their edges, and where its own levels pointed to a narrower gap. So a place that symmetry doesn't fix is usually taken from those bands, and is only rough.", "Excitations within a partly filled d shell can absorb light far below this gap.", "HSE06 with spin–orbit coupling isn't set up here for magnets.", "Spin–orbit coupling, which is left out, may change this gap.", "Coordinates of k are in the reciprocal axes of the conventional cell.", "The remaining notes are on the crystal's structure and ground state.", "r²SCAN+U+rVV10 can choose the wrong magnetic order, or give one to a crystal that really has none."], "caution": "The crystal's structure or ground state is in some doubt; see the notes after the results.", "values": {"band_gap_eV": 4.4, "gap_type": "indirect", "valence_top_at": "near k = (0.28, 0.5, −0.54)", "conduction_bottom_at": "near k = (0.5, 0.37, 0)", "least_direct_gap_eV": 4.51, "least_direct_gap_at": "near k = (0.5, 0.42, −0.5)", "band_gap_with_spin_orbit_eV": null, "sizes_of_the_largest_moments_within_atomic_spheres_μB": {"Mn": 4.48}}, "structure": {"cell": {"a": 6.309, "b": 6.703, "c": 7.98, "beta": 97.82}, "sites": [["Li", "2e", 0.1435, 0.25, 0.3099], ["Mn", "2e", 0.6705, 0.25, 0.4467], ["In", "2e", 0.3125, 0.25, 0.9044], ["Cl", "2e", 0.0509, 0.25, 0.5795], ["Cl", "2e", 0.8107, 0.25, 0.1598], ["Cl", "4f", 0.3987, -0.0053, 0.3036]], "relaxed_in": "r²SCAN+U+rVV10 (U = 1.7 eV on Mn)", "starting_structure": "a calculated one from the Alexandria database"}, "ground_state": {"method": "r²SCAN+U+rVV10", "program": "dft", "energy_above_hull_meV_per_atom": 81, "band_gap_eV": 3.82, "magnetic_order": "antiferromagnetic"}, "notes_on_the_results": {"notes": ["The remaining notes are on the crystal's structure and ground state.", "The crystal's relaxation moved far from the starting structure."], "on_the_method": {"known_error": "We have no test on such salts of divalent manganese, and in our tests on ten ionic halides without moments, to which it gave 4 to 6 eV, HSE06 was 1.1 to 2.6 eV narrower than the measured band gap."}}, "run_times": {"this_property": ["HSE06 single point with band energies (14 atoms, 3×3×3 k-mesh, bands at 10 k-points, spin-polarised): 50 s on 16 vCPUs (Intel Xeon)."]}}